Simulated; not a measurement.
{"formula": "Rh2ZnSi", "space_group": "P4/mmm", "property": "plasma frequency and Fermi velocity", "method": {"name": "r²SCAN", "program": "The DFT code and BoltzTraP2 26.3.1", "known_error": "In our tests on 28 metals, its plasma frequencies missed the measured ones by 13% in the median and were mostly too high, most of all in the magnets Fe and FeSn, at 1.7 and 2.6 times the measured."}, "notes": ["BoltzTraP2 interpolated the bands from 846 irreducible k-points. The sums over the Fermi surface are at 300 K, without spin–orbit coupling. The plasma frequency is Drude's, unscreened. All electrons are taken to have one mean free path λ, which isn't calculated. Correlations that make electrons heavier are left out."], "caution": "The crystal's structure or ground state is in some doubt; see the notes after the results.", "structure": {"cell": {"a": 2.865, "c": 6.322}, "sites": [["Rh", "2g", 0, 0, 0.276], ["Zn", "1c", 0.5, 0.5, 0], ["Si", "1d", 0.5, 0.5, 0.5]], "relaxed_in": "r²SCAN", "starting_structure": "a calculated one from the Open Quantum Materials Database"}, "values": {"plasma_frequency_eV": 5.45, "rms_fermi_velocity_1e5_m_per_s": 6.7, "resistivity_times_mean_free_path_1e-16_ohm_m2": 12.8, "lowest_plasma_frequency_eV": 5.1, "highest_plasma_frequency_eV": 6.1, "resistivity_times_mean_free_path_along_best_axis_1e-16_ohm_m2": 8.72, "resistivity_times_mean_free_path_along_worst_axis_1e-16_ohm_m2": 16.6}, "ground_state": {"method": "r²SCAN", "program": "dft", "energy_above_hull_meV_per_atom": 15, "magnetic_order": "none"}, "notes_on_the_results": {"notes": ["The plasma frequency is 5.10 eV in the ab plane and 6.10 along c, with a root mean square of 5.45. On their own k-mesh, these sums have 0.33 states per eV and atom at the Fermi level.", "The resistivity times λ is 16.6 × 10⁻¹⁶ Ω m² in the ab plane and 8.72 along c, with a harmonic mean of 12.8.", "The remaining notes are on the crystal's structure and ground state.", "Learned potentials relaxed some other structures of this formula and put them higher, and DFT didn't calculate them, so one may still be lower."]}, "run_times": {"this_property": ["r²SCAN single point with band energies, 5 runs (4 atoms, 800 k-points): from 8 s (bands at 135 k-points) to 13 s (bands at 846 k-points) on 4 vCPUs (AMD EPYC), summing to 49 s.", "BoltzTraP2, band interpolation and Boltzmann transport, 3 runs (4 atoms, 5 bands): from 9 s (135 irreducible k-points) to 17 s (846 irreducible k-points) on 4 vCPUs (Intel Xeon), summing to 39 s.", "Together these used 5.9 vCPU-minutes."]}}